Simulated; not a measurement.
{"formula": "Pa2C2S", "space_group": "C2/c", "property": "band gap", "method": {"name": "HSE06, without phonons or spin–orbit coupling", "program": "dft", "known_error": "In our tests HSE06 left no gap in two magnets that are measured to have one of about 1 eV or more."}, "notes": ["The calculation keeps the crystal's symmetry, so it could miss a gap that needs orbitals or charges to order, or atoms to pair.", "The remaining notes are on the crystal's structure and ground state.", "Few compounds of Pa have been made, so a missing competing phase is likelier than usual.", "A partly filled 5f shell has several states in r²SCAN, and a calculation can end in one that is up to 0.1 eV per atom above the lowest, with another gap and another ranking of the magnetic orders. In our tests, r²SCAN's volumes for metals with moments on uranium, plutonium or americium ran from 6% too small to 15% too large.", "The ground state's moments on protactinium are the spins alone, without the orbital moments that spin–orbit coupling brings. The real moments on protactinium, and their order, may be quite different, and in many such metals they vanish.", "DFT can miss strong correlation in the 5f bands of protactinium, so the real states at the Fermi level may be quite different."], "caution": "The crystal's structure or ground state is in some doubt; see the notes after the results.", "structure": {"cell": {"a": 13.386, "b": 4.043, "c": 6.361, "beta": 101.05}, "sites": [["Pa", "8f", 0.1401, 0.1956, 0.144], ["C", "8f", 0.2195, 0.374, 0.5312], ["S", "4e", 0, 0.7036, 0.25]], "relaxed_in": "r²SCAN", "starting_structure": "a guess, made by putting other elements into another crystal's structure, and relaxing or resizing it with learned potentials"}, "values": {"band_gap_eV": 0.0, "sizes_of_the_largest_moments_within_atomic_spheres_μB": {"Pa": 0.38}}, "ground_state": {"method": "r²SCAN", "program": "dft", "energy_above_hull_meV_per_atom": 0, "band_gap_eV": 0.0, "band_gap_with_spin_orbit_eV": 0.0, "magnetic_order": "antiferromagnetic"}, "notes_on_the_results": {"notes": ["The remaining notes are on the crystal's structure and ground state.", "Only some starts reach its moments, and DFT often gives such a metal moments that the real one lacks, so this one's may not be real."]}, "run_times": {"this_property": ["HSE06 single point with band energies (10 atoms, 135 k-points, bands at 14 k-points, spin-polarised): 55 min on 16 vCPUs (Intel Xeon).", "PBEsol+U single point, with its SCF unconverged (10 atoms, 16 k-points, spin-polarised): 2.6 min on 4 vCPUs (Intel Xeon).", "PBEsol+U single point, 3 runs (10 atoms, 16 k-points, spin-polarised): 29 s to 1.7 min each on 4 vCPUs (Intel Xeon), summing to 3.5 min.", "HSE06 single point (10 atoms, 135 k-points, spin-polarised): 7.4 min on 16 vCPUs (Intel Xeon).", "Together these used 17 vCPU-hours."]}}